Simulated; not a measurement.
{"formula": "LaInGa2", "space_group": "P4/mmm", "property": "orbital make-up of the electronic states", "method": {"name": "r²SCAN, with Löwdin's projections of the states", "program": "our DFT code", "known_error": "In our tests on 61 crystals, our DFT code and VASP agreed within 0.05 eV on a centre and 1 point on a share nine times in ten, but another choice of orbitals often changes a share by 10 to 60% of itself, and typically moves a centre by 0.1 eV, or by 0.3 for an early metal's d and 0.7 for a metal's p."}, "notes": ["Our DFT code projects the states on free atoms' orbitals, made orthogonal by Löwdin's method, and our own script averages over energy, so counts and shares are approximate.", "A shell's centre is the mean energy of the middle 80% of its filled states, over all its element's atoms, and its marks are the means around their 10% and 90% points. Its count includes its share of the bonds, so a formally empty shell has one too.", "Energies are from the Fermi level, and states are counted down to −12 eV, or −17 for La 5d, In 5s, In 5p, Ga 4s and Ga 4p. A shell may have gaps between its marks, so its centre is a mean and needn't be a level. Weight in a distant band can pull a mark far out, and the centre too.", "Densities of states are of both spins, and are converged to about 5%, except beside narrow peaks and in dips. Those at the Fermi level are averaged over about 0.1 eV, so beside a steep edge they take in its tail.", "The rest of the states lies in shells that aren't named, such as most elements' outer s, or in no orbital, as between the atoms. Most metals' empty p shells aren't projected on, so their neighbours' counts and shares take in part of that weight.", "The d shell of La is wide enough to take in part of the neighbours' states, so its weight in the filled states and at the Fermi level can be too high.", "The f shell of La is empty in the free atom, so its count is mixed in from other states, and its weight in the filled states and at the Fermi level depends much on the projection.", "These states are calculated without spin–orbit coupling, which would split In 5p."], "structure": {"cell": {"a": 4.646, "c": 4.394}, "sites": [["La", "1a", 0, 0, 0], ["In", "1c", 0.5, 0.5, 0], ["Ga", "2e", 0, 0.5, 0.5]], "relaxed_in": "r²SCAN", "starting_structure": "a calculated one from the Alexandria database"}, "values": {"filled_shells": {"La 5d": {"electrons_per_atom": 2.5, "centre_eV": -2.23, "lower_mark_eV": -6.0, "upper_mark_eV": -0.4}, "La 4f": {"electrons_per_atom": 0.1, "centre_eV": -1.31, "lower_mark_eV": -4.4, "upper_mark_eV": -0.1}, "In 5s": {"electrons_per_atom": 1.1, "centre_eV": -5.12, "lower_mark_eV": -7.9, "upper_mark_eV": -2.4}, "In 5p": {"electrons_per_atom": 1.7, "centre_eV": -2.98, "lower_mark_eV": -9.4, "upper_mark_eV": -0.5}, "Ga 4s": {"electrons_per_atom": 1.2, "centre_eV": -5.56, "lower_mark_eV": -7.9, "upper_mark_eV": -2.6}, "Ga 4p": {"electrons_per_atom": 1.8, "centre_eV": -2.47, "lower_mark_eV": -8.9, "upper_mark_eV": -0.5}}, "states_at_the_fermi_level_per_eV_per_atom": 0.47, "mean_states_per_eV_per_atom_in_ranges_from_the_fermi_level": {"−1.5 to 0 eV": 0.68, "−0.3 to 0 eV": 0.54, "0 to 0.3 eV": 0.42, "0 to 1.5 eV": 0.46}, "shares_at_the_fermi_level_percent": {"Ga 4p": 34, "La 5d": 29, "In 5p": 15, "Ga 4s": 9, "La 4f": 6, "In 5s": 4, "the rest": 3}, "states_at_the_fermi_level_per_eV_per_atom_of_its_element": {"La 5d": 0.55, "La 4f": 0.12, "In 5s": 0.071, "In 5p": 0.28, "Ga 4s": 0.084, "Ga 4p": 0.32}}, "ground_state": {"method": "r²SCAN", "program": "our DFT code", "energy_above_hull_meV_per_atom": 158, "magnetic_order": "none"}, "notes_on_the_results": {"notes": ["Within 1.5 eV of the Fermi level the density of states, per eV and atom and averaged over about 0.1 eV, is highest (0.94) at −1.15 eV. It stays above half of that from −1.73 to +0.03 eV, which reaches beyond those 1.5 eV. Within 1.5 eV of the Fermi level it is lowest (0.34) at +0.90 eV."]}, "run_times": {"this_property": ["Our DFT code, r²SCAN single point with density of states (4 atoms, 8×8×8 k-mesh, 2,940-point k-mesh for the density of states): 31 s on 4 vCPUs (Intel Xeon)."]}}